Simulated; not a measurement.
{"formula": "Cs2Ba2US6", "space_group": "C2/m", "property": "phonon spectrum", "method": {"name": "harmonic phonons by finite displacements in r²SCAN+rVV10", "program": "The DFT code for the forces and phonopy 4.13 for the interpolation, with our own scripts for the force constants and sums", "known_error": "In our tests of r²SCAN on insulators without moments, the highest optical frequency at Γ, without any longitudinal shift, was typically 1.3% from the measured one (91 crystals) and the entropy at 298 K 1.2% (62), with nine in ten within about 6 and 4%, but one soft polar mode was 30% too low."}, "notes": ["The force constants are from frozen waves at 6 distinct wavevectors, on a superlattice that is at least 15 Å across.", "The LO–TO splitting is from Born charges and ε∞ found by perturbation theory with r²SCAN.", "The sums over the modes are given whether or not the crystal survives to each temperature, and leave out anharmonicity and thermal expansion.", "An instability between the calculated wavevectors could be missed, as could a weak one to a uniform strain.", "The Debye temperature is that of a Debye spectrum with the same mean frequency, and can lie far from the usual one, which rests on the sound waves.", "The dispersion's lines are in the reciprocal axes of the conventional cell, and run from Γ up to the wave that doubles the primitive cell. A point with * is interpolated, which is least sure for the lowest branches, and can make a real mode imaginary. At ζ = 0 the longitudinal modes have their shift for that direction.", "Wavevectors q are in the reciprocal axes of the conventional cell. After ≡ comes the shortest equivalent one.", "The vibrations are calculated without spin–orbit coupling, which can shift them with such heavy atoms.", "The remaining notes are on the crystal's structure and ground state.", "The gap in r²SCAN+rVV10 is typically 20 to 30% too narrow, by our tests.", "With spin–orbit coupling a gap in r²SCAN+rVV10 is usually too narrow, so it needn't be nearer the real one than the gap without."], "structure": {"cell": {"a": 7.724, "b": 12.888, "c": 8.351, "beta": 108.25}, "sites": [["Cs", "4g", 0, 0.1796, 0], ["Ba", "4h", 0, 0.3373, 0.5], ["U", "2c", 0, 0, 0.5], ["S", "4i", 0.2059, 0, 0.3111], ["S", "8j", 0.2026, 0.1416, 0.6843]], "relaxed_in": "r²SCAN+rVV10", "starting_structure": "a calculated one from the Alexandria database"}, "values": {"has_imaginary_modes": false, "highest_frequency_cm-1": 339, "optical_frequencies_at_gamma_cm-1": [37, 48, 51, 51, 52, 68, 75, 85, 100, 102, 114, 116, 144, 154, 159, 167, 171, 183, 188, 188, 191, 193, 194, 212, 241, 244, 269, 273, 281, 336], "frequencies_at_zone_boundary_cm-1": {"q = (0, 0, 1/2)": [25, 27, 39, 40, 41, 42, 54, 55, 67, 80, 81, 100, 101, 114, 117, 144, 154, 158, 165, 172, 182, 187, 189, 190, 196, 197, 214, 244, 246, 267, 274, 310, 336], "q = (1/2, 1/2, 1/2)": [25, 36, 40, 42, 51, 60, 63, 64, 67, 75, 77, 77, 91, 102, 123, 144, 152, 158, 167, 168, 172, 187, 191, 197, 199, 204, 210, 250, 259, 271, 281, 306, 337], "q = (1/2, 1/2, 0)": [27, 38, 40, 46, 51, 56, 58, 62, 70, 77, 77, 80, 93, 99, 122, 145, 152, 159, 168, 170, 173, 188, 190, 194, 203, 204, 208, 253, 260, 271, 278, 306, 337], "q = (1, 0, 0) ≡ (0, 1, 0)": [28, 39, 42, 43, 45, 53, 54, 68, 71, 71, 79, 80, 97, 98, 118, 142, 152, 159, 166, 174, 175, 190, 192, 196, 197, 201, 213, 243, 263, 272, 281, 310, 337], "q = (1, 0, 1/2) ≡ (0, 1, 1/2)": [32, 34, 39, 53, 54, 54, 63, 64, 68, 71, 71, 76, 97, 99, 117, 143, 152, 159, 166, 171, 174, 191, 193, 197, 197, 199, 210, 258, 263, 275, 287, 291, 337]}, "dispersion_cm-1": {"(ζ, 0, 0)": {"ζ = 0": [0, 0, 0, 37, 49, 51, 51, 52, 68, 75, 86, 100, 102, 116, 125, 144, 154, 159, 167, 171, 183, 188, 191, 192, 193, 207, 212, 241, 244, 269, 280, 318, 336], "ζ = 1/2*": [33, 36, 43, 44, 49, 53, 58, 63, 72, 74, 74, 81, 94, 111, 113, 144, 152, 159, 167, 171, 173, 187, 189, 195, 204, 204, 209, 249, 253, 279, 280, 304, 337], "ζ = 1": [28, 39, 42, 43, 45, 53, 54, 68, 71, 71, 79, 80, 97, 98, 118, 142, 152, 159, 166, 174, 175, 190, 192, 196, 197, 201, 213, 243, 263, 272, 281, 310, 337]}, "(0, ζ, 0)": {"ζ = 0": [0, 0, 0, 37, 48, 51, 52, 52, 68, 75, 85, 100, 102, 114, 126, 144, 154, 159, 170, 171, 185, 188, 191, 193, 195, 201, 212, 241, 244, 273, 281, 322, 336], "ζ = 1/2*": [18, 27, 37, 41, 47, 52, 54, 62, 63, 74, 83, 88, 91, 115, 120, 146, 152, 158, 171, 172, 175, 189, 192, 195, 198, 201, 212, 242, 252, 272, 281, 317, 336], "ζ = 1": [28, 39, 42, 43, 45, 53, 54, 68, 71, 71, 79, 80, 97, 98, 118, 142, 152, 159, 166, 174, 175, 190, 192, 196, 197, 201, 213, 243, 263, 272, 281, 310, 337]}, "(0, 0, ζ)": {"ζ = 0": [0, 0, 0, 37, 49, 51, 51, 52, 68, 76, 99, 100, 102, 114, 116, 144, 154, 159, 167, 171, 183, 188, 189, 191, 193, 198, 212, 241, 244, 269, 276, 311, 336], "ζ = 1/4*": [16, 16, 28, 38, 45, 47, 52, 53, 67, 76, 93, 100, 102, 114, 116, 144, 154, 158, 166, 171, 182, 187, 189, 190, 195, 197, 213, 242, 245, 268, 275, 311, 336], "ζ = 1/2": [25, 27, 39, 40, 41, 42, 54, 55, 67, 80, 81, 100, 101, 114, 117, 144, 154, 158, 165, 172, 182, 187, 189, 190, 196, 197, 214, 244, 246, 267, 274, 310, 336]}}, "density_of_states": {"bin_width_cm-1": 20, "percent_of_modes": [1, 8, 13, 13, 6, 5, 1, 9, 9, 11, 7, 0, 6, 4, 3, 2, 3]}, "mean_frequency_cm-1": 147, "mean_frequency_by_element_cm-1": {"Cs": 55, "Ba": 89, "U": 125, "S": 200}, "debye_temperature_of_the_mean_frequency_K": 281, "widest_gap_cm-1": 27, "branch_groups": [{"branches": 15, "range_cm-1": [0, 126], "kinetic_energy_percent": {"Cs": 40, "Ba": 34, "U": 15, "S": 11}}, {"branches": 12, "range_cm-1": [142, 214], "kinetic_energy_percent": {"S": 91}}, {"branches": 5, "range_cm-1": [241, 322], "kinetic_energy_percent": {"S": 87, "U": 12}}, {"branches": 1, "range_cm-1": [334, 339], "kinetic_energy_percent": {"S": 99}}], "zero_point_energy_meV_per_atom": 27.3, "vibrational_free_energy_meV_per_atom": {"50 K": 26, "100 K": 20, "200 K": -5, "298 K": -41, "600 K": -194, "1000 K": -457}, "vibrational_entropy_J_per_K_mol_atoms": {"50 K": 7.2, "100 K": 16.6, "200 K": 30.4, "298 K": 39.6, "600 K": 56.5, "1000 K": 69.2}, "isochoric_heat_capacity_J_per_K_mol_atoms": {"50 K": 10.0, "100 K": 17.1, "200 K": 22.2, "298 K": 23.6, "600 K": 24.6, "1000 K": 24.8}, "isochoric_specific_heat_at_298_K_J_per_g_K": 0.268, "mean_on_site_force_constant_N_per_m": {"Cs": 28, "Ba": 80, "U": 333, "S": 84}, "rms_displacement_along_one_axis_at_298_K_Å": {"Cs": 0.163, "Ba": 0.129, "U": 0.097, "S": 0.126}, "rms_displacement_along_one_axis_at_0_K_Å": {"Cs": 0.051, "Ba": 0.043, "U": 0.031, "S": 0.057}, "rms_displacement_by_axis_at_298_K_Å": {"Cs": {"a": 0.176, "b": 0.176, "c": 0.132}, "Ba": {"a": 0.103, "b": 0.105, "c": 0.163}, "U": {"a": 0.09, "b": 0.09, "c": 0.107}, "S": {"a": 0.121, "b": 0.124, "c": 0.129}}}, "ground_state": {"method": "r²SCAN+rVV10", "program": "dft", "energy_above_hull_meV_per_atom": 59, "magnetic_order": "none"}, "notes_on_the_results": {"notes": ["The optical frequencies at Γ are without the shift of the longitudinal modes, which takes none above the highest.", "The zone's boundary is listed only where a wave doubles the cell. The softest mode there has 42% of its kinetic energy on Ba, 30% on U and 25% on S, and moves the atoms mostly along b."]}, "run_times": {"this_property": ["r²SCAN+rVV10 single point (11 atoms, 4×4×4 k-mesh): 28 s on 4 vCPUs (Intel Xeon).", "r²SCAN+rVV10 single point, 89 runs: from 6 s (11 atoms, 4×4×4 k-mesh) to 42 s (22 atoms, 32 k-points) on 16 vCPUs, summing to 31 min.", "r²SCAN DFPT permittivity and Born charges with their ground state (11 atoms, 63 k-points, 128-point k-mesh for the field's response in a reduced basis, 256-point k-mesh for the sum of the electric susceptibility): 5.0 min on 16 vCPUs (Intel Xeon).", "phonopy, phonon spectrum and thermal properties from given force constants (11 atoms): 5 s on 4 vCPUs (Intel Xeon).", "phonopy, phonon density of states from given force constants (11 atoms): 2 s on 4 vCPUs (Intel Xeon).", "phonopy, phonon dispersion from given force constants (11 atoms): 2 s on 4 vCPUs (Intel Xeon).", "Together these used 9.6 vCPU-hours."]}}